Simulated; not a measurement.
{"formula": "CaAg3O(PO4)3", "space_group": "P2_1/m", "property": "band gap", "method": {"name": "HSE06, without phonons or spin–orbit coupling", "program": "dft", "known_error": "In our one test on a compound with trivalent Cu, Ag or Au, the mixed-valent AgO, HSE06's gap was a few tenths of an eV narrower than the measured one, though it often overstates other metals' gaps between d levels."}, "notes": ["HSE06's band edges were sought on its k-mesh, at points where the ground state's bands lie at or near their edges, and where its own levels pointed to a narrower gap. So a place that symmetry doesn't fix is usually taken from those bands, and is only rough.", "Coordinates of k are in the reciprocal axes of the conventional cell.", "The remaining notes are on the crystal's structure and ground state.", "Without a U, r²SCAN can turn an insulating oxide or halide with moments into a metal.", "r²SCAN can give a metal moments that are too large, or that the real one lacks, and can choose the wrong order."], "caution": "Some of these results are doubtful; see the notes after them.", "values": {"band_gap_eV": 0.55, "gap_type": "indirect", "valence_top_at": "zone-boundary point k = (0.5, 0.5, 0)", "conduction_bottom_at": "zone-boundary point k = (0, 0, 0.5)", "least_direct_gap_eV": 0.97, "least_direct_gap_at": "near k = (0.51, 0.19, −0.34)"}, "structure": {"cell": {"a": 7.55, "b": 6.477, "c": 10.642, "beta": 100.67}, "sites": [["Ag", "2a", 0, 0, 0], ["Ag", "2e", 0.2629, 0.25, 0.5921], ["Ag", "2e", 0.7233, 0.25, 0.7489], ["Ca", "2e", 0.7029, 0.25, 0.188], ["P", "2e", 0.2053, 0.25, 0.2761], ["P", "2e", 0.3236, 0.25, 0.9072], ["P", "2e", 0.762, 0.25, 0.4895], ["O", "2e", 0.0228, 0.25, 0.1877], ["O", "2e", 0.1475, 0.25, 0.4086], ["O", "2e", 0.3961, 0.25, 0.7792], ["O", "2e", 0.477, 0.25, 0.0173], ["O", "2e", 0.6, 0.25, 0.5629], ["O", "2e", 0.8561, 0.25, 0.9306], ["O", "2e", 0.928, 0.25, 0.5925], ["O", "4f", 0.2014, 0.0561, 0.9002], ["O", "4f", 0.2598, 0.5689, 0.6086], ["O", "4f", 0.3242, 0.0659, 0.2514]], "relaxed_in": "r²SCAN", "starting_structure": "a calculated one from the Materials Project"}, "ground_state": {"method": "r²SCAN", "program": "dft", "energy_above_hull_meV_per_atom": 102, "band_gap_eV": 0.0, "magnetic_order": "ferromagnetic", "kind_of_order_is_decided_in_this_method": false}, "notes_on_the_results": {"notes": ["HSE06 loses the moments that r²SCAN has, so its result is for a state without any.", "The structure was relaxed as a metal's, since r²SCAN leaves it no gap.", "In hindsight, the test on AgO probably shows no error of HSE06's."]}, "run_times": {"this_property": ["HSE06 single point with band energies, 3 runs (40 atoms, 36 k-points, spin-polarised): from 3.1 min (bands at 6 k-points) to 4.9 min (bands at 15 k-points) on 32 vCPUs (Intel Xeon), summing to 12 min.", "PBEsol+U single point (40 atoms, 9 k-points, spin-polarised): 42 s on 4 vCPUs (Intel Xeon).", "HSE06 single point (40 atoms, 36 k-points, spin-polarised): 95 s on 32 vCPUs (Intel Xeon).", "Together these used 7.2 vCPU-hours."]}}